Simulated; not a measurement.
{"formula": "SiAsSe", "space_group": "Pnna", "property": "refractive index and optical absorption", "method": {"name": "r²SCAN+rVV10 by independent particles, moved to HSE06's gap, without excitons, local fields, phonons or spin–orbit coupling", "program": "dft", "known_error": "In our tests on 54 crystals with direct gaps over 1.2 eV, it missed the refractive index measured below the gap by 3% on average, while Abbe numbers were about a quarter too high, and absorption near the edge was often only half the measured."}, "notes": ["Local fields would lower the index and the absorption most for light polarised perpendicular to its layers. In our tests on four layered semiconductors, that index less the one within the layers was 0.2 to 0.6 too high, so a large birefringence may be half the real one, and a small one many times too small or of the wrong sign.", "The onsets share the error of HSE06's gap. In our tests on 150 semiconductors to which it gave 1 to 4 eV, HSE06 missed the measured gap by 0.3 eV on average, and was up to about 1 eV too narrow in ionic ones.", "Coordinates of k are in the reciprocal axes of the conventional cell.", "The remaining notes are on the crystal's structure and ground state.", "The gap in r²SCAN+rVV10 is typically 20 to 30% too narrow, by our tests."], "structure": {"cell": {"a": 4.948, "b": 9.898, "c": 12.035}, "sites": [["Si", "4c", 0.25, 0, 0.2348], ["Si", "4d", 0.702, 0.25, 0.25], ["As", "8e", 0.0729, 0.5889, 0.8642], ["Se", "8e", 0.0638, 0.6531, 0.3846]], "relaxed_in": "r²SCAN+rVV10", "starting_structure": "a guess, made by putting other elements into another crystal's structure, and relaxing or resizing it with learned potentials"}, "values": {"refractive_index_at_long_wavelengths": 2.81, "electronic_permittivity": 7.87, "refractive_index_at_589_nm": 3.05, "refractive_index_at_589_nm_by_polarisation": {"along a": 3.13, "along b": 3.16, "along c": 2.87}, "birefringence_at_long_wavelengths": 0.212, "birefringence_at_589_nm": 0.285, "abbe_number": 8.7, "onset_of_direct_absorption_at_1_per_μm_eV": 2.92, "onset_above_band_gap_eV": 0.17, "onset_of_direct_absorption_at_10_per_μm_eV": 3.18, "direct_absorption_at_589_nm_per_μm": 0, "efficiency_of_an_ideal_solar_cell_0.5_μm_thick_by_direct_absorption_percent": 5.0}, "ground_state": {"method": "r²SCAN+rVV10", "program": "dft", "energy_above_hull_meV_per_atom": 0, "magnetic_order": "none"}, "notes_on_the_results": {"notes": ["Every transition is moved up by 0.49 eV, which makes the least direct gap 2.92 eV, as in HSE06. The band gap in HSE06 is 2.76 eV, and without phonons nothing is absorbed between the two.", "The transition across r²SCAN+rVV10's least direct gap, at a point near k = (0.17, 0, 0), is weak: its Kane energy 2|p|²/m is 0.51 eV, as a mean over polarisations (0.00 along a, 1.5 along b and 0.00 along c). The first transition at that point whose mean Kane energy is 1 eV or more lies 0.19 eV higher.", "Some polarisation reaches 1 per μm at 2.92 eV, and at 3.04 eV all of them do, a spread of 0.12 eV. By axis, it is first reached at 3.04 eV along a, 2.92 eV along b and 2.99 eV along c.", "Up to 10 eV, the mean ε₂, smoothed, has a peak of 15 at 5.8 eV.", "Sunlight (AM1.5G) offers 3.5 mA/cm² above the band gap of 2.76 eV, of which a film 500 nm thick on a mirror, with no reflection at its front, absorbs 2.2 by direct transitions. With only the radiative loss of a perfect absorber with that gap, a film's efficiency would be 5.0%."]}, "run_times": {"this_property": ["HSE06 single point with band energies (24 atoms, 20 k-points, bands at 7 k-points): 44 s on 32 vCPUs (AMD EPYC).", "r²SCAN+rVV10 single point with independent-particle optics (24 atoms, 36 k-points, 108 empty bands): 17 min on 4 vCPUs (AMD EPYC).", "r²SCAN+rVV10 single point with independent-particle optics (24 atoms, 36 k-points, 1 k-point for the optics, 42 empty bands): 22 s on 16 vCPUs (AMD EPYC).", "Together these used 96 vCPU-minutes."]}}